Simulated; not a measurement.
{"formula": "Hf3CoB7", "space_group": "Cmcm", "property": "relaxed structure and formation energy", "method": {"name": "r²SCAN", "program": "dft", "known_error": "On alloys and other crystals with few anions or none in our tests, it missed measured formation enthalpies by 0.05 eV per atom and volumes by 1.5% on average. Its competing phases and elements may have used any of our builds. Put on one zero, their energies agreed within 0.13 meV per atom in nine of ten, but about one magnetic run in fifty ended in another state."}, "notes": ["A learned potential took the relaxation's first steps, and DFT finished it. No distortion of lower symmetry was looked for, except any that an order of spins or orbitals brings, so the crystal may be unstable against one.", "The values with spin–orbit coupling rest on a further run, with no atom moved. All the others leave it out.", "The hull is built from a list of measured and predicted phases of these elements, in the same method. Most of those were relaxed by a learned potential and then loosely by DFT, which in a few left the potential's cell as it was.", "In our tests the cohesive energies of 22 transition metals missed by 0.4 eV per atom on average, and a compound carries its elements' errors in proportion.", "The states at the Fermi level are averaged over about 0.1 eV.", "A label such as Hf1 counts that element's sites, in the structure's order.", "The formation energy is relative to hcp Hf, ferromagnetic fcc Co (lower in r²SCAN than its usual form) and α-rhombohedral B.", "Our list of phases has no other structure of this formula, so none was compared.", "r²SCAN puts the magnetic metals Cr, Fe and Co too low in energy beside many of their compounds, so one that has been made can seem unstable, most of all where that element is among its competing phases. In our tests, the formation energies of CoSb, Co₂P, Zr₂Co, HfCo₂, FeGe, FeSi and Cr₃Si lay about 0.1 to 0.2 eV per atom above measured ones, but those of Pt's alloys with Cr or Fe (CrPt₃, FePt, FePt₃ and Fe₃Pt) lay about as far below."], "structure": {"cell": {"a": 3.233, "b": 14.667, "c": 8.929}, "sites": [["Hf", "4c", 0, 0.2474, 0.25], ["Hf", "8f", 0, 0.1062, 0.5547], ["Co", "4c", 0, 0.0504, 0.25], ["B", "4c", 0, 0.4413, 0.25], ["B", "8f", 0, 0.2737, 0.5332], ["B", "8f", 0, 0.3685, 0.6514], ["B", "8f", 0, 0.4837, 0.5932]], "relaxed_in": "r²SCAN", "before_relaxation": {"source": "a calculated one from the Alexandria database", "space_group": "Cmcm", "cell": {"a": 3.248, "b": 14.714, "c": 8.957}, "sites": [["Hf", "4c", 0, 0.2471, 0.25], ["Hf", "8f", 0, 0.1063, 0.5546], ["Co", "4c", 0, 0.0501, 0.25], ["B", "4c", 0, 0.4416, 0.25], ["B", "8f", 0, 0.2735, 0.5334], ["B", "8f", 0, 0.3683, 0.6514], ["B", "8f", 0, 0.4837, 0.5931]]}}, "values": {"formation_energy_eV_per_atom": -0.833, "energy_above_hull_meV_per_atom": 94, "cohesive_energy_eV_per_atom": 6.94, "band_gap_eV": 0.0, "states_at_fermi_level_per_eV_per_atom": 0.26, "unenhanced_sommerfeld_coefficient_mJ_per_K2_per_mol_of_atoms": 0.62, "density_g_per_cm3": 10.51, "volume_Å3_per_atom": 9.62, "magnetic_order": "none", "formation_energy_with_spin_orbit_eV_per_atom": -0.833, "band_gap_with_spin_orbit_eV": 0.0, "states_at_fermi_level_with_spin_orbit_per_eV_per_atom": 0.26, "dimensions_of_bonding": 3, "is_polar": false, "nearest_neighbours_Å": {"B–B": 1.73, "Co–B": 2.19, "Hf–B": 2.44}, "neighbours": {"Hf1": "11 B at 2.51 to 2.84 Å, 1 Co at 2.89 Å and 8 Hf (4 at 3.20, 2 at 3.23 and 2 at 3.42 Å)", "Hf2": "11 B at 2.44 to 2.52 Å, 2 Co at 2.84 and 2.88 Å and 7 Hf at 3.20 to 3.49 Å", "Co": "10 B (4 at 2.19, 4 at 2.20 and 2 at 2.27 Å) and 5 Hf (2 at 2.84, 2 at 2.88 and 1 at 2.89 Å)", "B1": "2 B at 1.78 Å (104° apart), 2 Co at 2.27 Å and 5 Hf (4 at 2.48 and 1 at 2.84 Å)", "B2": "3 B (1 at 1.75 and 2 at 1.86 Å) and 6 Hf at 2.46 to 2.56 Å", "B3 and B4": "3 B at 1.73 to 1.78 Å, 2 Co at 2.19 to 2.20 Å and 4 Hf at 2.44 to 2.51 Å"}, "shortest_distances_of_other_pairs_Å": {"Co–Co": 3.23}, "lowest_mixture_of_other_formulas": [{"formula": "HfB2", "space_group": "P6/mmm", "share_of_atoms": 0.818, "formation_energy_eV_per_atom": -1.07, "structure_is_from": "the Materials Project"}, {"formula": "CoB", "space_group": "Pnma", "share_of_atoms": 0.182, "formation_energy_eV_per_atom": -0.287, "structure_is_from": "the Materials Project"}], "energy_above_that_mixture_meV_per_atom": 94}, "notes_on_the_results": {"notes": ["No lower state came from starting with parallel or opposed spins."]}, "run_times": {"relaxation_and_ground_state": ["The learned potential PET-OMat, first guess at the structure, which DFT may not use (22 atoms): 6 s on 4 vCPUs (Intel Xeon).", "r²SCAN single point, 3 runs (22 atoms): from 35 s (160 k-points, light settings) to 51 s (81 k-points, spin-polarised) on 4 vCPUs (Intel Xeon), summing to 2.0 min.", "r²SCAN single point, 9 runs: from 14 s (22 atoms, 192 k-points, spin-polarised, light settings) to 77 s (44 atoms, 80 k-points, spin-polarised, light settings) on 16 vCPUs (Intel Xeon), summing to 5.7 min.", "r²SCAN relaxation (22 atoms, 240 k-points, 6 steps): 30 s on 16 vCPUs (Intel Xeon).", "r²SCAN single point with band energies (22 atoms, 240 k-points, bands at 208 k-points): 26 s on 16 vCPUs (Intel Xeon).", "r²SCAN single point with density of states (22 atoms, 80 k-points, 640-point k-mesh for the density of states): 19 s on 16 vCPUs (Intel Xeon).", "r²SCAN+SOC single point with density of states (22 atoms, 80 k-points, 640-point k-mesh for the density of states): 68 s on 16 vCPUs (Intel Xeon).", "Together these used 2.3 vCPU-hours."]}}